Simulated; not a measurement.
{"formula": "Y3RhAl3Sn2", "space_group": "P-62m", "property": "relaxed structure and formation energy", "method": {"name": "r²SCAN", "program": "dft", "known_error": "On alloys and other crystals with few anions or none in our tests, it missed measured formation enthalpies by 0.05 eV per atom and volumes by 1.5% on average. Its competing phases and elements may have used any of our builds. Put on one zero, their energies agreed within 0.13 meV per atom in nine of ten, but about one magnetic run in fifty ended in another state."}, "notes": ["A learned potential took the relaxation's first steps, and DFT finished it. No distortion of lower symmetry was looked for, except any that an order of spins or orbitals brings, so the crystal may be unstable against one.", "The values with spin–orbit coupling rest on a further run, with no atom moved. All the others leave it out.", "The hull is built from a list of measured and predicted phases of these elements, in the same method. Most of those were relaxed by a learned potential and then loosely by DFT, which in a few left the potential's cell as it was.", "In our tests the cohesive energies of 22 transition metals missed by 0.4 eV per atom on average, and a compound carries its elements' errors in proportion.", "The states at the Fermi level are averaged over about 0.1 eV.", "The formation energy is relative to hcp Y (ferromagnetic in r²SCAN, unlike the real metal; the moments lower that metal by about 40 meV per Y atom), fcc Rh, fcc Al and grey Sn.", "Our list of phases has no other structure of this formula, so none was compared.", "r²SCAN puts grey tin, the reference for Sn, about 0.1 eV per atom too far below white tin, the metal (against the real difference in Mehl et al., arXiv:2010.07168). So a metal's formation energy can be about 0.1 eV too high for each Sn atom, as our fit to measured intermetallics also finds, with a wide scatter. That changes its energy above the hull only where elemental Sn is a competing phase."], "values": {"formation_energy_eV_per_atom": -0.833, "energy_above_hull_meV_per_atom": 54, "cohesive_energy_eV_per_atom": 4.73, "band_gap_eV": 0.0, "states_at_fermi_level_per_eV_per_atom": 0.26, "unenhanced_sommerfeld_coefficient_mJ_per_K2_per_mol_of_atoms": 0.62, "density_g_per_cm3": 5.83, "volume_Å3_per_atom": 21.77, "magnetic_order": "none", "formation_energy_with_spin_orbit_eV_per_atom": -0.834, "band_gap_with_spin_orbit_eV": 0.0, "states_at_fermi_level_with_spin_orbit_per_eV_per_atom": 0.27, "dimensions_of_bonding": 3, "is_polar": false, "nearest_neighbours_Å": {"Rh–Al": 2.69, "Y–Rh": 2.86, "Al–Sn": 2.91}, "neighbours": {"Y": "1 Rh at 2.86 Å, 4 Sn at 3.10 Å and 6 Al (4 at 3.30 and 2 at 3.52 Å)", "Rh": "6 Al at 2.69 Å and 3 Y at 2.86 Å", "Al": "2 Rh at 2.69 Å, 2 Al at 2.74 Å, 2 Sn at 2.91 Å and 6 Y (4 at 3.30 and 2 at 3.52 Å)", "Sn": "3 Al at 2.91 Å and 6 Y at 3.10 Å"}, "shortest_distances_of_other_pairs_Å": {"Y–Y": 3.83}, "lowest_mixture_of_other_formulas": [{"formula": "Y2Rh3Al9", "space_group": "Cmcm", "share_of_atoms": 0.518, "formation_energy_eV_per_atom": -0.894, "structure_is_from": "the Materials Project"}, {"formula": "Y5Sn4", "space_group": "Pnma", "share_of_atoms": 0.333, "formation_energy_eV_per_atom": -0.891, "structure_is_from": "the Materials Project"}, {"formula": "YSn", "space_group": "Cmcm", "share_of_atoms": 0.148, "formation_energy_eV_per_atom": -0.853, "structure_is_by_analogy": true}], "energy_above_that_mixture_meV_per_atom": 54}, "structure": {"cell": {"a": 7.219, "c": 4.342}, "sites": [["Y", "3f", 0.3965, 0, 0], ["Rh", "1a", 0, 0, 0], ["Al", "3g", 0.7808, 0, 0.5], ["Sn", "2d", "1/3", "2/3", 0.5]], "relaxed_in": "r²SCAN", "before_relaxation": {"source": "a calculated one from the Alexandria database", "space_group": "P-62m", "cell": {"a": 7.247, "c": 4.348}, "sites": [["Y", "3f", 0.3975, 0, 0], ["Rh", "1a", 0, 0, 0], ["Al", "3g", 0.7797, 0, 0.5], ["Sn", "2d", "1/3", "2/3", 0.5]]}}, "notes_on_the_results": {"notes": ["No lower state came from starting with parallel spins."]}, "run_times": {"relaxation_and_ground_state": ["The learned potential PET-MAD, first guess at the structure, which DFT may not use (9 atoms): 13 s on 4 vCPUs (AMD EPYC).", "r²SCAN single point, 5 runs (9 atoms): from 11 s (200 k-points, light settings) to 20 s (96 k-points, spin-polarised) on 4 vCPUs, summing to 80 s.", "r²SCAN relaxation (9 atoms, 225 k-points, 5 steps): 18 s on 4 vCPUs (Intel Xeon).", "r²SCAN single point with band energies (9 atoms, 324 k-points, bands at 116 k-points): 6 s on 16 vCPUs (AMD EPYC).", "r²SCAN single point with density of states (9 atoms, 112 k-points, 896-point k-mesh for the density of states): 18 s on 4 vCPUs (AMD EPYC).", "r²SCAN+SOC single point with density of states (9 atoms, 112 k-points, 896-point k-mesh for the density of states): 16 s on 16 vCPUs (AMD EPYC).", "Together these used 14 vCPU-minutes."]}}